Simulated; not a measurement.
{"formula": "C10H14MnO12", "space_group": "C2/c", "property": "band gap", "method": {"name": "HSE06, without phonons or spin–orbit coupling", "program": "dft", "known_error": "In our tests on eight chalcogenides of divalent manganese, HSE06 missed the measured gap by 0.3 eV on average, and was about 1 eV too narrow in the one oxide."}, "notes": ["HSE06's band edges were sought on its k-mesh, at points where the ground state's bands lie at or near their edges, and where its own levels pointed to a narrower gap. So a place that symmetry doesn't fix is usually taken from those bands, and is only rough.", "Excitations within a partly filled d shell can absorb light far below this gap.", "Coordinates of k are in the reciprocal axes of the conventional cell.", "The remaining notes are on the crystal's structure and ground state.", "r²SCAN+U+rVV10 can choose the wrong magnetic order, or give one to a crystal that really has none."], "caution": "The crystal's structure or ground state is in some doubt; see the notes after the results.", "values": {"band_gap_eV": 3.85, "gap_type": "direct", "valence_top_at": "near k = (0, 0.44, 0)", "conduction_bottom_at": "near k = (0, 0.44, 0)", "least_direct_gap_eV": 3.85, "sizes_of_the_largest_moments_within_atomic_spheres_μB": {"Mn": 4.28}}, "structure": {"cell": {"a": 11.775, "b": 12.903, "c": 8.816, "beta": 95.88}, "sites": [["Mn", "4e", 0, 0.1538, 0.25], ["H", "8f", 0.1202, 0.4909, 0.2172], ["H", "8f", 0.1065, 0.0431, 0.0357], ["H", "8f", 0.106, 0.0287, 0.6828], ["H", "8f", 0.1356, 0.2121, 0.5184], ["H", "8f", 0.0702, 0.4, 0.3496], ["H", "8f", 0.2068, 0.1498, 0.4111], ["H", "8f", 0.2192, 0.4206, 0.3452], ["C", "8f", 0.1109, 0.2806, 1.0038], ["C", "8f", 0.1221, 0.2108, 0.8716], ["C", "8f", 0.1299, 0.3681, 0.9092], ["C", "8f", 0.14, 0.3041, 0.7762], ["C", "8f", 0.1354, 0.4564, 0.3299], ["O", "8f", 0.091, 0.2716, 0.1389], ["O", "8f", 0.1052, 0.0426, 0.1462], ["O", "8f", 0.1173, 0.1166, 0.8495], ["O", "8f", 0.1303, 0.465, 0.9474], ["O", "8f", 0.1311, 0.1527, 0.4474], ["O", "8f", 0.154, 0.3181, 0.6396]], "relaxed_in": "r²SCAN+U+rVV10 (U = 1.7 eV on Mn)", "starting_structure": "a measured one from the Crystallography Open Database"}, "ground_state": {"method": "r²SCAN+U+rVV10", "program": "dft", "energy_above_hull_meV_per_atom": 245, "band_gap_eV": 2.71, "magnetic_order": "ferromagnetic", "kind_of_order_is_decided_in_this_method": false}, "notes_on_the_results": {"notes": ["Both edges belong to the majority spin.", "The valence bands are as high at the zone-boundary point k = (0.5, 0.5, 0), to within 0.01 eV.", "The conduction bands are as low at Γ, to within 0.01 eV.", "The remaining notes are on the crystal's structure and ground state.", "Its volume ends 9% smaller and its cell's a ends 6% shorter than in the measured structure from which it began. The calculation leaves out thermal and zero-point expansion.", "The magnetic order is undecided, since the lowest states are too close to rank with confidence."]}, "run_times": {"this_property": ["HSE06 single point with band energies (74 atoms, 12 k-points, bands at 5 k-points, spin-polarised): 48 s on 32 vCPUs (AMD EPYC)."]}}